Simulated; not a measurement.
{"formula": "Sr4Sb2N", "space_group": "I4/mmm", "property": "a calculation that gave no result", "of": {"calculation": "the spins' linear response", "settings": {"transition": "Curie", "functional": "r2SCAN"}}, "method": {"name": "the spins' linear response, for the crystal as relaxed in r²SCAN+rVV10", "program": "dft"}, "caution": "The crystal's structure or ground state is in some doubt; see the notes after the results.", "structure": {"cell": {"a": 5.039, "c": 17.026}, "sites": [["Sr", "4c", 0, 0.5, 0], ["Sr", "4e", 0, 0, 0.1642], ["Sb", "4e", 0, 0, 0.3616], ["N", "2a", 0, 0, 0]], "relaxed_in": "r²SCAN+rVV10", "starting_structure": "a calculated one from the Alexandria database"}, "ground_state": {"method": "r²SCAN+rVV10", "program": "dft", "energy_above_hull_meV_per_atom": 60, "magnetic_order": "ferromagnetic", "kind_of_order_is_decided_in_this_method": false}, "notes_on_the_results": {"notes": ["The calculation in r²SCAN gave no ordering temperature. In this calculation the moments die, so there is nothing to couple.", "The remaining notes are on the crystal's structure and ground state.", "The magnetic order is undecided, since the lowest states are too close to rank with confidence. DFT often gives a metal weak moments that the real one lacks, so this one's may not be real."]}, "run_times": {"this_calculation": ["r²SCAN single point (7 atoms, 64 k-points, spin-polarised, light settings): 8 s on 4 vCPUs (AMD EPYC)."]}}